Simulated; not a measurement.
{"formula": "LiGdNiSn", "space_group": "F-43m", "property": "magnetocrystalline anisotropy and orbital moments", "method": {"name": "r²SCAN with spin–orbit coupling, in the projected form, by second variation, and then self-consistently", "program": "dft", "known_error": "On insulators of Gd and Eu in our tests, the results that passed our checks missed the measured anisotropy by up to 0.4 meV for each such atom. r²SCAN has no unique form for spins that can tilt. On 60 random magnets with small cells, in the DFT code but with older PAW data and coarser k-meshes, the spin–orbit part in its multicollinear form, which we trust less, differed from the projected form's by a median of 21%, and had the other sign for 6."}, "notes": ["In the calculated order, spins are opposed in half of the Gd–Gd pairs at 4.64 Å and in all at 6.56 Å. The real crystal's pattern can be another.", "A half-filled f shell has next to no orbital moment, so its own anisotropy is small. In our tests on gadolinium and on compounds of it and of europium, the results that passed our checks missed the measured anisotropy by up to 0.4 meV for each such atom in insulators, in r²SCAN, and by up to 1.8 in metals, in PBEsol.", "The anisotropy is for 0 K, and includes the dipolar energy. We haven't tested the orbital moments against measurements.", "The remaining notes are on the crystal's structure and ground state.", "In an intermetallic compound, boride, carbide or silicide of a transition metal, the gap in r²SCAN can be too wide as well as too narrow.", "r²SCAN can choose the wrong magnetic order, or give one to a crystal that really has none."], "structure": {"cell": {"a": 6.564}, "sites": [["Li", "4a", 0, 0, 0], ["Gd", "4c", 0.25, 0.25, 0.25], ["Ni", "4b", 0.5, 0.5, 0.5], ["Sn", "4d", 0.75, 0.75, 0.75]], "relaxed_in": "r²SCAN", "starting_structure": "a calculated one from the Open Quantum Materials Database"}, "values": {"anisotropy_constant_MJ_per_m3": -0.57, "anisotropy_energy_meV_per_magnetic_atom": -0.25, "easy_plane_at_right_angles_to": "[1 −1 1]", "direction_is_clear_of_the_known_error": false, "orbital_moments_μB": {"spins along [1 −1 1]": {"Ni": 0.009}, "spins along [110]": {"Ni": 0.003}}}, "ground_state": {"method": "r²SCAN", "program": "dft", "energy_above_hull_meV_per_atom": 0, "magnetic_order": "antiferromagnetic"}, "notes_on_the_results": {"notes": ["Spin–orbit coupling is added to the collinear state by second variation, and then self-consistently. In r²SCAN the spin moments within atomic spheres are Gd ±7.09, Ni ±0.05 μB. Without spin–orbit coupling, and on a rough k-mesh, the gap is about 0.6 eV. With the coupling, the narrowest in the self-consistent runs is 0.54 eV.", "The spins come out lying in the plane at right angles to [1 −1 1]. Along [1 −1 1] they cost 0.249 meV per magnetic atom more, so K = −0.57 MJ/m³. K is less than semilocal functionals can miss by for half-filled f shells, so which direction is easier isn't settled. The order has less symmetry than the crystal, and this is for the domain whose spins are reversed by the shortest step along [101] and kept by that along [011].", "In meV per magnetic atom, the energy along [110] less that along [1 −1 1] is made of −0.031 from spin–orbit coupling in second variation, −0.006 from making it self-consistent and −0.212 from the dipolar fields between the atoms (without a sample's shape). Half the change in each element's spin–orbit energy is Li +0.000, Gd −0.026, Ni +0.000, Sn −0.005. That splits what two elements cause together equally between them, and would add up to the first part if second order were exact.", "Orbital moments are means over a site's atoms, projected on orthogonalised (Löwdin) atomic orbitals, in second variation, and positive where parallel to the atom's spin.", "The dipolar part is summed over the spin density of the run without spin–orbit coupling. It leaves out each atom's field on itself, taking an atom to be all the points that lie nearest to it.", "In its projected form, r²SCAN sees the spin density only along the direction that is being tested, so a tilt of the spins away from that direction has no exchange field.", "The finest k-mesh has 864 points, with a smearing of 0.05 eV. The directions are compared by their free energies at that smearing. The PAW data and the cutoff, of 528 eV, are the defaults of the DFT code."]}, "run_times": {"this_property": ["r²SCAN single point (8 atoms, 108 k-points, spin-polarised): 15 s on 8 vCPUs (Intel Xeon).", "NumPy and SciPy, dipolar sum over the spin density: 4 s on 8 vCPUs (Intel Xeon).", "r²SCAN single point with force-theorem magnetic anisotropy, continued from the converged state (8 atoms, 108 k-points, 864-point k-mesh for the non-self-consistent bands, spin-polarised): 2.2 min on 8 vCPUs (Intel Xeon).", "r²SCAN+SOC single point, 2 runs (8 atoms, 864 k-points, non-collinear): 1.8 to 3.6 min each on 8 vCPUs (Intel Xeon).", "Together these used 63 vCPU-minutes."]}}